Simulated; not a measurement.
{"formula": "TbPtSb", "space_group": "F-43m", "property": "point defect", "of": {"defect": "As on Sb's site"}, "method": {"name": "HSE06 supercell at one k-point, with the atoms held where r²SCAN left them after a search in PBEsol, and corrected for its size", "program": "VASP 6.6.1, with our DFT code for the band gap and the permittivities, and pydefect 0.10.1 for the correction"}, "notes": ["An electron that might trap itself beside it wasn't sought. Only the nearest neighbours are listed, so longer bonds may be left out.", "The remaining notes are on the crystal's structure and ground state.", "Tb is calculated as trivalent, with its 4f electrons held in the core, so their moment and levels are left out. Its PAW file is pslibrary's, regenerated with an added f projector that was set by agreement with VASP.", "The ground state's band edges weren't searched for again with spin–orbit coupling, so its gap with that may be too wide. The ground state's two gaps alone don't show whether spin–orbit coupling has inverted the bands.", "With spin–orbit coupling a gap in r²SCAN is usually too narrow, unless the bands are inverted, so it needn't be nearer the real one than the gap without.", "The ground state's values with spin–orbit coupling are our DFT code's without it, plus the changes that VASP finds in r²SCAN, since our DFT code can't add it with our PAW files that hold 4f electrons in the core."], "caution": "Some of these results are doubtful; see the notes after them.", "values": {"host_band_gap_eV": 0.81, "stable_charges": [0], "transition_levels": []}, "structure": {"cell": {"a": 6.59}, "sites": [["Tb", "4a", 0, 0, 0], ["Pt", "4c", 0.25, 0.25, 0.25], ["Sb", "4b", 0.5, 0.5, 0.5]], "relaxed_in": "r²SCAN", "starting_structure": "a calculated one from the Materials Project"}, "ground_state": {"method": "r²SCAN", "program": "our DFT code", "energy_above_hull_meV_per_atom": 0, "magnetic_order_without_4f_moments": "none"}, "notes_on_the_results": {"notes": ["Charges from +2 to −2 were calculated, in a supercell of 48 atoms whose images lie 11.4 Å apart. There, at one mean-value k-point, away from Γ, VASP relaxed 15 defect structures with PBEsol, and then, with r²SCAN, the best at each charge that the defect held. A relaxation stops, often at its first step in the second functional, once it is predicted to gain under 4 meV more in the first or 8 meV in the second, and that gain is counted. One that runs out of steps may have up to 50 meV left. The size correction (after Kumagai and Oba) uses a static permittivity of 19.3. Across a direct gap of only 0.47 eV that permittivity may be too large, and so the correction too small.", "VASP then ran HSE06 on one of the defect's structures and on the perfect cell, with the atoms held. Those are the states that were stable in r²SCAN or might become so, and the hybrid hasn't tested any other charge. The valence-band top is the perfect cell's highest level, moved by r²SCAN's step from its k-point to the true top, and the gap of 0.8 eV is HSE06's by our DFT code. These values leave out spin–orbit coupling, which narrows the ground state's gap by 0.24 eV. The 4f electrons of Tb are held in the core, so any band edge, level or trapping that they would bring is left out.", "The defect is neutral at every Fermi level, with no level found in the gap. No positive state was found to be stable in the gap. No negative state was found to be stable in the gap.", "Counting from the valence-band top, the study from r²SCAN's energies, in the same gap, has no level in the gap.", "At a charge of 0, it has 4 Pt at 2.86 Å and 6 Tb at 3.25 Å, where Sb had 4 Pt at 2.85 Å and 6 Tb at 3.29 Å.", "The remaining notes are on the crystal's structure and ground state.", "Without spin–orbit coupling, a narrow gap in r²SCAN of a compound of Sb, Te, Hg or Tl can be too wide as well as too narrow."], "on_the_method": {"known_error": "This sort of defect wasn't checked systematically, but donors' levels deeper than 0.1 eV were 0.3 eV from measured ones on average, and anion vacancies' 0.5 eV."}}, "run_times": {"this_property": ["Our DFT code, r²SCAN single point (3 atoms, 5×5×5 k-mesh): 4 s on 4 vCPUs (Intel Xeon).", "Our DFT code, HSE06 single point (3 atoms, 6×6×6 k-mesh): 20 s on 16 vCPUs (Intel Xeon).", "Our DFT code, r²SCAN single point with band energies (3 atoms, 7×7×7 k-mesh, bands at 4 k-points): 6 s on 4 vCPUs (Intel Xeon).", "Our DFT code, r²SCAN DFPT Γ-point phonons, permittivity and Born charges with their ground state (3 atoms, 8×8×8 k-mesh, 10×10×10 non-uniform k-mesh for the field's response in a reduced basis): 2.0 min on 4 vCPUs (AMD EPYC).", "pydefect, finite-size charge corrections, 12 runs: 1 to 2 s each on 4 vCPUs (AMD EPYC), summing to 20 s.", "Its runs, timed or not, include those on the perfect crystal, and the semilocal search for the defect's structures."]}}